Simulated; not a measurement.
{"formula": "Cs3NaNp3S8", "space_group": "R-3m", "property": "electric field gradients and quadrupole couplings", "method": {"name": "r²SCAN+rVV10", "program": "dft", "known_error": "In our tests on 74 crystals, none a known magnet or with a U, 83 quadrupole couplings lay typically 10% from the measured ones, but small ones can be far off, and in four salts with nearly degenerate d orbitals Fe's Mössbauer splittings were mostly 1.6 to 3 times too large."}, "notes": ["The gradients are for atoms at rest. Vzz is the tensor's principal value of largest size. A coupling is the size of eQVzz/h, for the isotope's tabulated quadrupole moment Q (Stone, IAEA, INDC(NDS)-0833, 2021). A site's number counts its element's sites in the structure's order.", "Spin–orbit coupling is left out, which can move the gradients at and beside Np. In our tests it moved some heavy elements' by next to nothing, and Bi's in Bi₂Se₃ by over half.", "The gradients are those of the magnetic state, whose order, uneven filling of the orbitals or slight distortion can give a site a gradient or an asymmetry that the structure's symmetry forbids. Where it makes a site's atoms differ, the largest is given. An NQR line leaves out the hyperfine field of that order, which would split it.", "The remaining notes are on the crystal's structure and ground state.", "A partly filled 5f shell has several states in r²SCAN, and a calculation can end in one that is up to 0.1 eV per atom above the lowest, with another gap and another ranking of the magnetic orders.", "The ground state's moments on neptunium are the spins alone, without the orbital moments that spin–orbit coupling brings. The real moments on neptunium, and their order, may be quite different, or they may vanish.", "r²SCAN puts the filled 5f levels of neptunium too high and the empty ones too low, so the real gap may be much wider than r²SCAN's.", "With spin–orbit coupling a gap in r²SCAN+rVV10 is usually too narrow, so it needn't be nearer the real one than the gap without.", "r²SCAN+rVV10 can choose the wrong magnetic order, or give one to a crystal that really has none."], "structure": {"cell": {"a": 8.138, "c": 23.971}, "sites": [["Cs", "9d", 0.5, 0, 0.5], ["Na", "3a", 0, 0, 0], ["Np", "9e", 0.5, 0, 0], ["S", "6c", 0, 0, 0.2717], ["S", "18h", 0.1554, 0.8446, 0.6072]], "relaxed_in": "r²SCAN+rVV10", "starting_structure": "a calculated one from the Alexandria database"}, "values": {"sites": {"Cs": {"Vzz_1e21_V_per_m2": -13.3, "asymmetry": 0.72, "isotope": "133Cs", "quadrupole_coupling_size_MHz": 1.1, "highest_NQR_line_MHz": 0.223}, "Na": {"Vzz_1e21_V_per_m2": 0.43, "asymmetry": 0.01, "Vzz_axis": "along c", "isotope": "23Na", "quadrupole_coupling_size_MHz": 1.09, "highest_NQR_line_MHz": 0.547}, "Np": {"Vzz_1e21_V_per_m2": null}, "S1": {"Vzz_1e21_V_per_m2": -0.73, "asymmetry": 0.07, "isotope": "33S", "quadrupole_coupling_size_MHz": 1.22, "highest_NQR_line_MHz": 0.609}, "S2": {"Vzz_1e21_V_per_m2": -1.55, "asymmetry": 0.13, "isotope": "33S", "quadrupole_coupling_size_MHz": 2.59, "highest_NQR_line_MHz": 1.3}}}, "ground_state": {"method": "r²SCAN+rVV10", "program": "dft", "energy_above_hull_meV_per_atom": 32, "magnetic_order": "ferrimagnetic"}, "notes_on_the_results": {"notes": ["In 10²¹ V/m², Vzz comes out as +20.6 (asymmetry 0.33) at Np. That isn't given as a value, since the f shell may be partly filled, and this calculation can't be relied on for which of its orbitals are filled."]}, "run_times": {"this_property": ["r²SCAN+rVV10 single point with electric field gradients (15 atoms, 108 k-points, spin-polarised): 6.2 min on 16 vCPUs (Intel Xeon)."]}}